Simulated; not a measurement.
{"formula": "Ca2Ru3Ir2B4", "space_group": "Fmmm", "property": "optical response and colour of a metal", "method": {"name": "r²SCAN", "program": "dft", "known_error": "In our tests on 21 metals, its reflectance near 633 nm missed the measured one by 4 percentage points in the median, but by 19 to 28 in copper, TiN and AuAl₂, and in an earlier test by 38 in VN."}, "notes": ["The spectrum is that of independent particles, without local fields or spin–orbit coupling. The free electrons' damping isn't calculated, but taken as 0.1 eV. The transitions between bands are smeared by 0.1 eV, and their lifetimes, which would smooth peaks and dips, are left out.", "A reflectance is a flat surface's at normal incidence, and the colour is that of its mirror reflection in daylight. They and ε are means over polarisations. The film is free-standing and has that mean ε, and the sunlight is AM1.5G. The sphere is far smaller than the wavelength, and a value for a range is a mean over photon energy. The dip is the lowest clear local minimum from 390 to 750 nm, and its place is only rough.", "The lowest plasmon is taken as the first energy at which ε₁ rises through zero with an ε₂ under 2, or under 5 if that zero is sharp. The strongest peak of energy loss can lie far higher. Over 8 eV ε₁ often grazes zero, so the plasmon can be many eV wide, and another zero could have counted. Its energy hasn't been tested against measurement."], "values": {"unscreened_plasma_energy_of_free_electrons_eV": 3.24, "least_unscreened_plasma_energy_over_polarisations_eV": 2.9, "polarisation_of_plasmon_and_onset": "along c", "lowest_plasmon_eV": 15.62, "interband_onset_eV": null, "reflectance_percent": {"450 nm": 37, "550 nm": 37, "633 nm": 47, "650 nm": 49}, "permittivity_at_633_nm": {"ε1": -1.8, "ε2": 11}, "dip_in_reflectance": {"wavelength_nm": 530, "reflectance_percent": 36}, "interband_ε2": {"0.5 eV": 78, "0.75 eV": 48, "1 eV": 26, "1.25 eV": 26, "1.5 eV": 19, "2 eV": 10, "3 eV": 11, "5 eV": 7.4}, "plasmonic_quality_−ε1/ε2_at_633_nm": 0.17, "colour_CIELAB": {"L*": 69, "a*": 7, "b*": 3, "C*": 8}, "sunlight_absorbed_by_an_opaque_piece_percent": 46, "daylight_through_a_10_nm_film_percent": 43, "width_of_hyperbolic_range_eV": 0.0, "absorption_of_a_small_sphere_in_water_um2_per_um3": {"400 to 700 nm": 19, "700 to 1350 nm": 6.9}, "mean_interband_ε2_from_800_to_2500_nm": 37}, "structure": {"cell": {"a": 5.542, "b": 9.741, "c": 11.256}, "sites": [["Ca", "8i", 0, 0, 0.3579], ["Ru", "4a", 0, 0, 0], ["Ru", "8f", 0.25, 0.25, 0.25], ["Ir", "8e", 0.25, 0.25, 0], ["B", "16m", 0, 0.1653, 0.132]], "relaxed_in": "r²SCAN", "starting_structure": "a calculated one, made by putting other elements into a structure from the Materials Project or the Crystallography Open Database and relaxing it with the learned potential PET-OMat"}, "ground_state": {"method": "r²SCAN", "program": "dft", "energy_above_hull_meV_per_atom": 66, "magnetic_order": "none"}, "notes_on_the_results": {"notes": ["The free electrons' plasma energy is 3.24 eV (3.1 along a, 2.9 along b and 3.7 along c). The plasmon is given for light polarised along c, where the crystal conducts best. That polarisation's ε₁ first rises through zero at 1.95 eV, but with an ε₂ of 8.8 that is too damped to count as a plasmon. The lowest zero that is sharp, or has little loss, is the plasmon at 15.62 eV.", "Up to 8 eV, the mean ε₂ of the transitions between bands has a local peak of 11 at 4.0 eV. For light polarised along c, the ε₂ of the transitions between bands is already over 1 at 0.3 eV, the lowest energy that is looked at, so no onset is given. A clear window, in which it stays under 1 just above the plasmon, is looked for only where the plasmon lies under 5 eV.", "At 633 nm, by axis, ε is −2.0 + 12i along a, −3.7 + 11i along b and 0.28 + 8.7i along c. Depending on the polarisation, it reflects 49% along a, 52% along b and 39% along c, a contrast of 13 points.", "Between 0.5 and 5 eV, a small sphere of it in water absorbs with its most prominent peak at 2.20 eV, where its cross-section for each volume is 22 μm² per μm³ and ε is −2.2 + 7.5i for the polarisation that absorbs most. By 5 eV that cross-section has risen further, to 47. The sphere's plasmon needs ε₁ near −3.5 and a small ε₂.", "From 5.62 eV to 8 eV, the highest that is looked at, ε₁ is negative for one polarisation and positive for another, and that is the widest of several such stretches. But to count as hyperbolic it has to be larger in size than ε₂ in both, and no such range is 0.05 eV wide. Within that stretch it comes nearest at 7.72 eV, where ε is 0.47 + 4.9i along a, 1.6 + 5.4i along b and −1.9 + 5.1i along c."]}, "run_times": {"this_property": ["r²SCAN single point with independent-particle optics (11 atoms, 8×8×8 k-mesh, 141 bands, k·p interpolation between the k-points): 2.6 min on 4 vCPUs (Intel Xeon)."]}}